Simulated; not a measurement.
{"material": "amorphous Ta₇₃Ti₂₂Bi₅ oxide", "family": "optical oxide films and glasses", "design": {"base": "Ta", "second": "Bi", "second_percent": 5, "third": "Ti", "third_percent": 22, "fourth": null, "fourth_percent": 0}, "nominal_atomic_percent": {"Bi": 1.5, "O": 70.06, "Ta": 21.86, "Ti": 6.59}, "method": "One cell of this glass, which learned potentials quenched from the melt and DFT then relaxed. One cell's values scatter about the glass's. Springs kept the hot anions from pairing. So fast a quench leaves more disorder than a real glass has, and the composition may really crystallise or unmix. VASP then calculated the cells in r²SCAN+rVV10 at one k-point, without spin. A cell counts as relaxed if no force is over 0.15 eV/Å. A learned potential proposes how the ions follow a strain or a field, and directions in which it slides are pinned. That can leave one cell's modulus a fifth too high. The moduli are Voigt's averages, an upper bound. Neighbours are counted within 1.32 times the cation's usual distance to its three nearest anions, and their means are over the cations. The mean bond length averages each kind of bond's median. The formation energy is from the elements' crystals and molecules, whose runs had their own cutoff and k-meshes, with no correction. The electrons' responses are plain r²SCAN's. The spectrum is of independent electrons on a finer mesh, with the empty bands raised by HSE06's shift. Tauc's line is fitted where α is 30,000 to 200,000 per cm, and no gap is given where it ends well below the cells' lowest transitions. The index is at 633 nm, from ε∞ in a finite field, with that spectrum's dispersion.", "check_against_measurements": {"summary": "Against measurements on dense films and bulk glasses of oxides and oxynitrides, this method's mean error, and its root-mean-square error in a change, were: density 1% low and 5% (45 cases); Young's modulus 18% low and 21% (29 cases); index 1% high and 3% (34 cases); dielectric constant κ 3% low and 37% (76 cases); Tauc gap 13% low and 23% (31 cases, and 1 with no value). Over amorphous materials of all sorts, they were 1% high and 2% for 50 bond lengths, and 1% high and 13% for 53 coordination numbers. No formation energy or thermal conductivity was compared.", "properties": {"density": {"bar": "met", "least_change_taken_as_resolved": "12%"}, "Young's modulus": {"bar": "missed, with an error in a change of 21% (23% among films), against a bar of 11% and 64% for predicting no change", "least_change_taken_as_resolved": "26%"}, "refractive index": {"bar": "missed, with an error in a change of 4.1% among films, against a bar of 3.5% and 19% for predicting no change", "least_change_taken_as_resolved": "7%"}, "dielectric constant κ": {"bar": "missed, with an error in a change of 37% (45% among films), against a bar of 15% and 90% for predicting no change", "least_change_taken_as_resolved": "57%"}, "Tauc gap": {"bar": "missed, with an error in a change of 23%, against a bar of 9% and 39% for predicting no change", "least_change_taken_as_resolved": "26%"}, "mean bond length": {"bar": "missed, with an error in a change of 2.7% among films, against a bar of 2% and 22% for predicting no change", "least_change_taken_as_resolved": "4%"}, "mean coordination number": {"bar": "missed, with an error in a change of 13% (15% among films), against a bar of 10% and 69% for predicting no change", "least_change_taken_as_resolved": "17%"}}}, "atoms_in_the_cell": {"Bi": 1, "O": 68, "Ta": 21, "Ti": 7}, "density_g_per_cm3": 6.438, "youngs_modulus_gpa": 79.071, "mean_coordination": 5.414, "mean_bond_length_angstrom": 1.95, "formation_energy_ev_per_atom": -3.037, "static_dielectric_constant": 17.86, "refractive_index": 2.108, "tauc_gap_ev": 4.407, "bulk_modulus_gpa": 65.349, "shear_modulus_gpa": 30.451, "electronic_dielectric_constant": 4.252, "hse06_gap_between_levels_at_gamma_ev": 4.385, "failures": [], "structure_from_the_learned_potential": {"cubic_cell_side_angstrom": 11.198, "positions_angstrom": {"Bi": [[10.116, 8.387, 2.155]], "O": [[6.766, 9.739, 9.465], [4.361, 0.494, 7.272], [1.798, 5.129, 7.677], [9.674, 1.251, 6.986], [10.979, 6.318, 2.225], [6.608, 9.998, 6.648], [9.757, 3.132, 1.975], [8.79, 2.996, 9.481], [7.889, 9.768, 2.956], [8.2, 0.834, 10.947], [9.614, 0.309, 2.134], [2.686, 5.38, 2.339], [5.858, 4.53, 4.176], [9.039, 4.907, 3.782], [8.63, 5.156, 0.142], [3.511, 9.139, 6.466], [6.136, 10.282, 0.789], [6.969, 4.042, 1.705], [8.059, 0.361, 5.02], [1.701, 6.953, 0.026], [2.322, 2.573, 7.366], [8.866, 8.681, 5.41], [8.232, 6.575, 2.083], [10.415, 2.006, 4.315], [1.383, 7.157, 5.737], [9.602, 5.562, 8.677], [6.841, 5.625, 8.259], [3.084, 4.548, 5.064], [10.002, 6.463, 6.273], [6.729, 1.202, 2.172], [1.303, 0.347, 2.733], [6.925, 1.113, 8.39], [4.276, 3.047, 2.845], [4.379, 9.875, 9.131], [3.052, 1.253, 4.844], [7.461, 2.713, 4.279], [11.054, 4.647, 0.436], [2.001, 10.459, 10.98], [1.98, 8.329, 8.924], [11.087, 10.06, 9.694], [0.366, 3.745, 9.291], [6.582, 7.636, 0.101], [3.618, 0.516, 1.837], [5.744, 5.142, 10.735], [4.056, 6.661, 7.383], [0.897, 9.049, 1.357], [0.317, 1.513, 0.535], [1.689, 0.04, 8.323], [7.401, 6.258, 5.828], [11.091, 8.717, 3.996], [2.501, 4.528, 10.778], [9.092, 10.622, 8.505], [3.939, 6.845, 4.609], [5.712, 9.136, 4.381], [10.464, 7.856, 10.451], [3.853, 9.053, 0.755], [1.36, 2.888, 2.705], [8.489, 8.014, 8.374], [0.801, 0.341, 6.106], [4.625, 7.454, 9.617], [2.981, 9.36, 3.467], [10.765, 1.233, 9.155], [4.132, 4.222, 8.619], [10.994, 9.231, 7.099], [2.461, 1.995, 9.936], [8.557, 3.73, 6.238], [8.727, 9.559, 0.24], [5.306, 6.138, 2.194]], "Ta": [[7.493, 9.783, 4.88], [2.726, 1.698, 3.07], [2.253, 3.714, 9.056], [10.816, 8.045, 5.691], [1.092, 0.766, 10.225], [8.45, 6.45, 7.45], [0.981, 8.607, 10.566], [6.24, 2.852, 2.852], [9.584, 5.077, 1.926], [10.987, 11.094, 7.661], [2.661, 5.917, 6.285], [10.875, 1.668, 2.379], [7.835, 10.966, 1.346], [4.129, 5.267, 3.51], [9.904, 4.342, 10.001], [5.19, 5.678, 9.054], [8.977, 2.004, 5.442], [6.749, 5.991, 1.0], [2.625, 10.055, 1.749], [5.479, 9.081, 10.697], [2.616, 0.908, 6.738]], "Ti": [[7.678, 4.711, 4.918], [3.596, 8.467, 8.222], [4.05, 8.701, 4.773], [9.207, 9.206, 9.72], [1.556, 5.403, 0.85], [8.545, 1.17, 9.223], [5.907, 10.847, 8.04]]}}, "structure_relaxed_by_dft": {"cubic_cell_side_angstrom": 11.189, "positions_angstrom": {"Bi": [[10.054, 8.374, 2.141]], "O": [[6.801, 9.732, 9.48], [4.363, 0.481, 7.287], [1.801, 5.149, 7.685], [9.679, 1.29, 7.023], [11.004, 6.29, 2.206], [6.574, 9.949, 6.66], [9.761, 3.119, 1.978], [8.746, 3.018, 9.457], [7.905, 9.768, 2.974], [8.21, 0.809, 10.908], [9.621, 0.299, 2.125], [2.677, 5.373, 2.334], [5.845, 4.482, 4.187], [9.056, 4.9, 3.776], [8.623, 5.171, 0.135], [3.521, 9.133, 6.468], [6.134, 10.298, 0.8], [7.004, 4.043, 1.725], [8.039, 0.355, 5.084], [1.681, 6.968, 0.047], [2.327, 2.57, 7.35], [8.848, 8.667, 5.453], [8.251, 6.578, 2.085], [10.4, 1.979, 4.342], [1.403, 7.184, 5.735], [9.586, 5.577, 8.64], [6.837, 5.596, 8.172], [3.072, 4.533, 5.064], [10.012, 6.454, 6.231], [6.752, 1.208, 2.165], [1.307, 0.341, 2.748], [6.956, 1.109, 8.323], [4.263, 3.07, 2.828], [4.392, 9.872, 9.144], [3.088, 1.239, 4.842], [7.486, 2.695, 4.261], [11.034, 4.628, 0.408], [2.005, 10.446, 10.964], [1.99, 8.33, 8.924], [11.068, 10.083, 9.705], [0.339, 3.721, 9.246], [6.574, 7.657, 0.157], [3.614, 0.502, 1.841], [5.789, 5.156, 10.702], [4.064, 6.649, 7.386], [0.854, 9.069, 1.34], [0.33, 1.512, 0.566], [1.675, 0.057, 8.327], [7.387, 6.282, 5.753], [11.05, 8.731, 3.993], [2.452, 4.544, 10.76], [9.08, 10.596, 8.465], [3.956, 6.825, 4.616], [5.692, 9.133, 4.374], [10.428, 7.855, 10.394], [3.847, 9.033, 0.754], [1.352, 2.888, 2.74], [8.454, 7.997, 8.354], [0.813, 0.309, 6.091], [4.677, 7.459, 9.592], [2.96, 9.327, 3.46], [10.72, 1.236, 9.174], [4.124, 4.217, 8.63], [10.993, 9.214, 7.132], [2.442, 2.001, 9.936], [8.526, 3.763, 6.241], [8.73, 9.525, 0.278], [5.313, 6.104, 2.205]], "Ta": [[7.481, 9.765, 4.89], [2.737, 1.7, 3.077], [2.238, 3.709, 9.039], [10.822, 8.056, 5.69], [1.07, 0.763, 10.23], [8.443, 6.452, 7.386], [0.958, 8.611, 10.552], [6.241, 2.851, 2.854], [9.593, 5.063, 1.914], [10.973, 11.083, 7.661], [2.664, 5.919, 6.274], [10.877, 1.662, 2.411], [7.846, 10.964, 1.344], [4.117, 5.231, 3.506], [9.884, 4.352, 9.963], [5.205, 5.673, 9.01], [8.957, 2.011, 5.463], [6.754, 5.983, 0.996], [2.601, 10.045, 1.746], [5.469, 9.086, 10.717], [2.62, 0.891, 6.737]], "Ti": [[7.674, 4.715, 4.894], [3.609, 8.464, 8.224], [4.035, 8.681, 4.766], [9.14, 9.205, 9.7], [1.524, 5.415, 0.862], [8.559, 1.188, 9.193], [5.922, 10.828, 8.049]]}}, "run_times": ["melt and quench on the learned potential PET-MAD-S 1.6 (with VASP's single points, to correct its pressure), 6 runs (97 to 100 atoms): 6,281 to 10,776 s each on 4 vCPUs (AMD EPYC).", "r²SCAN+rVV10 relaxation in VASP, 6 runs (97 to 100 atoms): 773 to 5,877 s each on 16 vCPUs (AMD EPYC, Intel Xeon).", "r²SCAN response to a field in VASP, 4 runs (97 to 100 atoms): 1,307 to 2,463 s each on 16 vCPUs (AMD EPYC, Intel Xeon).", "r²SCAN+rVV10 force constants in VASP, 4 runs (97 to 100 atoms): 537 to 1,072 s each on 16 vCPUs (AMD EPYC, Intel Xeon).", "r²SCAN+rVV10 elastic constants in VASP, 5 runs (97 to 100 atoms): 854 to 1,684 s each on 16 vCPUs (AMD EPYC, Intel Xeon).", "HSE06 levels in VASP, 4 runs (97 to 100 atoms): 247 to 451 s each on 16 vCPUs (AMD EPYC).", "r²SCAN optical spectrum in VASP, 4 runs (97 to 100 atoms): 564 to 952 s each on 16 vCPUs (AMD EPYC, Intel Xeon).", "r²SCAN+rVV10 elastic constants in VASP, with no result: 1,179 s on 16 vCPUs (AMD EPYC)."]}